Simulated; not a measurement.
{"material": "amorphous Si₈₀Zn₂₀ oxide", "family": "silicate glasses and oxynitrides", "design": {"base": "Si", "second": "Zn", "second_percent": 20, "third": null, "third_percent": 0, "fourth": null, "fourth_percent": 0, "nitrogen": 0}, "nominal_atomic_percent": {"O": 64.29, "Si": 28.57, "Zn": 7.14}, "method": "One cell of this glass, which learned potentials quenched from the melt and DFT then relaxed. One cell's values scatter about the glass's. Springs kept the hot anions from pairing. So fast a quench leaves more disorder than a real glass has, and the composition may really crystallise or unmix. VASP then calculated the cells in r²SCAN+rVV10 at one k-point, without spin. A cell counts as relaxed if no force is over 0.15 eV/Å. A learned potential proposes how the ions follow a strain or a field, and directions in which it slides are pinned. That can leave one cell's modulus a fifth too high. The moduli are Voigt's averages, an upper bound. Neighbours are counted within 1.32 times the cation's usual distance to its three nearest anions, and their means are over the cations. The mean bond length averages each kind of bond's median. The formation energy is from the elements' crystals and molecules, whose runs had their own cutoff and k-meshes, with no correction. The electrons' responses are plain r²SCAN's. The spectrum is of independent electrons on a finer mesh, with the empty bands raised by HSE06's shift. Tauc's line is fitted where α is 30,000 to 200,000 per cm, and no gap is given where it ends well below the cells' lowest transitions. The index is at 633 nm, from ε∞ in a finite field, with that spectrum's dispersion.", "check_against_measurements": {"summary": "Against measurements on dense films and bulk glasses of oxides and oxynitrides, this method's mean error, and its root-mean-square error in a change, were: density 1% low and 5% (45 cases); Young's modulus 18% low and 21% (29 cases); index 1% high and 3% (34 cases); dielectric constant κ 3% low and 37% (76 cases); Tauc gap 13% low and 23% (31 cases, and 1 with no value). Over amorphous materials of all sorts, they were 1% high and 2% for 50 bond lengths, and 1% high and 13% for 53 coordination numbers. No formation energy or thermal conductivity was compared.", "properties": {"density": {"bar": "met", "least_change_taken_as_resolved": "12%"}, "Young's modulus": {"bar": "missed, with an error in a change of 21% (23% among films), against a bar of 11% and 64% for predicting no change", "least_change_taken_as_resolved": "26%"}, "refractive index": {"bar": "missed, with an error in a change of 4.1% among films, against a bar of 3.5% and 19% for predicting no change", "least_change_taken_as_resolved": "7%"}, "dielectric constant κ": {"bar": "missed, with an error in a change of 37% (45% among films), against a bar of 15% and 90% for predicting no change", "least_change_taken_as_resolved": "45%"}, "Tauc gap": {"bar": "missed, with an error in a change of 23%, against a bar of 9% and 39% for predicting no change", "least_change_taken_as_resolved": "26%"}, "mean bond length": {"bar": "missed, with an error in a change of 2.7% among films, against a bar of 2% and 22% for predicting no change", "least_change_taken_as_resolved": "4%"}, "mean coordination number": {"bar": "missed, with an error in a change of 13% (15% among films), against a bar of 10% and 69% for predicting no change", "least_change_taken_as_resolved": "17%"}}}, "atoms_in_the_cell": {"O": 63, "Si": 28, "Zn": 7}, "density_g_per_cm3": 2.729, "youngs_modulus_gpa": 71.274, "mean_coordination": 3.914, "mean_bond_length_angstrom": 1.679, "formation_energy_ev_per_atom": -2.768, "bulk_modulus_gpa": 46.813, "shear_modulus_gpa": 28.596, "failures": [], "structure_from_the_learned_potential": {"cubic_cell_side_angstrom": 11.177, "positions_angstrom": {"O": [[3.362, 10.604, 7.369], [5.718, 1.01, 9.852], [0.216, 6.419, 7.054], [10.336, 6.983, 4.757], [7.867, 5.508, 0.517], [0.694, 4.87, 4.967], [6.846, 10.892, 4.653], [1.749, 7.289, 5.02], [2.806, 1.856, 7.983], [9.98, 0.234, 6.118], [8.818, 2.525, 6.56], [9.643, 8.089, 0.485], [10.108, 4.548, 8.406], [6.172, 6.777, 7.351], [10.167, 2.039, 1.331], [5.979, 7.146, 10.712], [1.53, 4.06, 8.376], [8.485, 9.865, 10.12], [2.39, 6.438, 9.58], [3.271, 0.081, 9.916], [1.623, 8.545, 8.066], [6.647, 2.314, 5.119], [8.023, 4.161, 2.868], [3.288, 6.856, 7.02], [1.194, 2.356, 4.448], [2.737, 4.266, 3.39], [10.52, 6.87, 9.498], [11.143, 3.214, 10.365], [8.68, 8.919, 4.235], [5.913, 4.667, 10.103], [11.049, 2.185, 7.815], [3.691, 9.039, 5.365], [0.903, 6.968, 0.501], [2.839, 0.982, 2.921], [7.647, 10.063, 7.578], [4.152, 8.182, 9.03], [10.152, 4.668, 1.299], [1.225, 3.286, 1.475], [5.286, 9.693, 10.711], [4.522, 0.442, 0.993], [8.81, 6.627, 2.708], [9.076, 0.711, 8.568], [4.19, 4.0, 8.28], [2.81, 3.7, 6.032], [3.535, 7.742, 0.359], [2.803, 5.256, 0.837], [3.851, 2.919, 1.464], [0.285, 0.359, 3.008], [1.081, 11.053, 8.589], [7.69, 6.645, 5.092], [6.462, 2.257, 7.725], [4.335, 6.597, 4.627], [7.518, 9.495, 1.368], [5.45, 1.478, 3.112], [9.928, 10.604, 1.067], [10.231, 9.443, 8.141], [5.465, 5.428, 1.526], [8.801, 0.732, 3.063], [0.464, 9.114, 10.31], [7.162, 4.537, 6.552], [4.496, 0.522, 5.376], [8.78, 6.542, 7.464], [1.974, 11.051, 5.078]], "Si": [[0.556, 9.541, 8.759], [8.898, 10.241, 8.622], [2.831, 3.439, 7.641], [3.309, 7.45, 5.471], [6.294, 5.655, 0.177], [10.937, 3.349, 0.788], [10.13, 0.62, 2.118], [8.709, 5.224, 1.88], [1.536, 0.879, 3.877], [4.77, 8.188, 10.536], [8.868, 7.311, 4.177], [3.376, 10.571, 5.755], [8.838, 9.511, 0.503], [10.188, 6.129, 8.105], [2.621, 0.347, 8.467], [5.844, 0.958, 4.609], [7.274, 2.948, 6.519], [0.072, 3.475, 8.769], [10.938, 7.723, 10.803], [9.786, 1.376, 7.198], [2.813, 7.511, 8.415], [7.435, 6.163, 6.619], [4.147, 1.474, 2.139], [4.713, 0.015, 10.65], [2.407, 6.6, 0.04], [1.867, 3.802, 4.717], [2.646, 3.961, 1.778], [0.463, 6.407, 5.451]], "Zn": [[5.513, 2.929, 9.361], [4.958, 6.003, 3.102], [8.135, 2.435, 3.27], [5.277, 5.575, 8.378], [8.531, 10.252, 5.676], [6.713, 0.434, 8.275], [7.64, 10.145, 3.067]]}}, "structure_relaxed_by_dft": {"cubic_cell_side_angstrom": 11.107, "positions_angstrom": {"O": [[3.37, 10.545, 7.403], [5.648, 1.032, 9.774], [0.226, 6.417, 7.002], [10.282, 6.964, 4.702], [7.864, 5.399, 0.499], [0.683, 4.833, 4.93], [6.776, 10.801, 4.638], [1.762, 7.248, 4.943], [2.802, 1.876, 7.958], [9.975, 0.244, 6.015], [8.8, 2.53, 6.476], [9.488, 8.03, 0.455], [10.024, 4.533, 8.324], [6.111, 6.805, 7.24], [10.102, 1.992, 1.312], [6.004, 7.137, 10.784], [1.53, 4.09, 8.306], [8.383, 9.834, 10.02], [2.262, 6.381, 9.568], [3.185, 0.14, 9.933], [1.655, 8.513, 8.051], [6.634, 2.301, 5.084], [8.028, 4.139, 2.904], [3.201, 6.722, 6.975], [1.17, 2.312, 4.425], [2.742, 4.201, 3.366], [10.446, 6.829, 9.446], [11.071, 3.183, 10.274], [8.653, 8.905, 4.131], [5.869, 4.693, 10.026], [11.032, 2.202, 7.709], [3.711, 8.962, 5.405], [0.849, 6.961, 0.574], [2.813, 0.927, 2.909], [7.588, 10.036, 7.476], [4.195, 7.871, 8.971], [10.147, 4.624, 1.306], [1.247, 3.203, 1.443], [5.216, 9.628, 10.503], [4.551, 0.359, 1.028], [8.776, 6.605, 2.641], [9.077, 0.714, 8.473], [4.189, 4.033, 8.209], [2.82, 3.666, 5.975], [3.489, 7.715, 0.365], [2.779, 5.233, 0.861], [3.842, 2.855, 1.413], [0.264, 0.297, 3.003], [1.043, 11.005, 8.533], [7.637, 6.648, 5.002], [6.45, 2.268, 7.678], [4.356, 6.528, 4.627], [7.347, 9.455, 1.315], [5.399, 1.485, 3.123], [9.79, 10.51, 1.076], [10.158, 9.356, 8.062], [5.47, 5.306, 1.551], [8.718, 0.723, 3.079], [0.424, 9.076, 10.265], [7.143, 4.549, 6.471], [4.459, 0.538, 5.402], [8.718, 6.559, 7.389], [1.959, 10.944, 5.093]], "Si": [[0.54, 9.484, 8.708], [8.836, 10.187, 8.528], [2.833, 3.453, 7.588], [3.309, 7.375, 5.453], [6.29, 5.602, 0.204], [10.887, 3.29, 0.772], [10.036, 0.591, 2.124], [8.7, 5.17, 1.875], [1.511, 0.824, 3.876], [4.756, 8.099, 10.488], [8.83, 7.298, 4.101], [3.363, 10.49, 5.785], [8.69, 9.454, 0.474], [10.114, 6.119, 8.038], [2.583, 0.38, 8.455], [5.792, 0.953, 4.608], [7.258, 2.965, 6.476], [0.079, 3.479, 8.686], [10.825, 7.684, 10.761], [9.775, 1.38, 7.106], [2.757, 7.382, 8.378], [7.379, 6.179, 6.533], [4.119, 1.423, 2.127], [4.664, 0.022, 10.582], [2.344, 6.575, 0.088], [1.853, 3.756, 4.681], [2.65, 3.906, 1.757], [0.473, 6.379, 5.396]], "Zn": [[5.489, 2.956, 9.295], [5.016, 5.928, 3.125], [8.063, 2.423, 3.376], [5.217, 5.65, 8.338], [8.512, 10.216, 5.578], [6.616, 0.427, 8.196], [7.517, 10.092, 3.016]]}}, "run_times": ["melt and quench on the learned potential PET-MAD-S 1.6 (with VASP's single points, to correct its pressure), 6 runs (98 to 101 atoms): 7,512 to 8,126 s each on 4 vCPUs (AMD EPYC).", "r²SCAN+rVV10 relaxation in VASP, 6 runs (98 to 101 atoms): 575 to 4,090 s each on 16 vCPUs (AMD EPYC, Intel Xeon).", "r²SCAN response to a field in VASP, 4 runs (98 to 101 atoms): 1,590 to 2,271 s each on 16 vCPUs (AMD EPYC).", "r²SCAN response to a field in VASP (again, by damped steps, as the Born charges had missed their sum rule), 4 runs (98 to 101 atoms): 1,680 to 2,824 s each on 16 vCPUs (AMD EPYC, Intel Xeon).", "r²SCAN+rVV10 force constants in VASP, 4 runs (98 to 101 atoms): 867 to 1,365 s each on 16 vCPUs (AMD EPYC, Intel Xeon).", "r²SCAN+rVV10 elastic constants in VASP, 6 runs (98 to 101 atoms): 1,898 to 3,241 s each on 16 vCPUs (AMD EPYC, Intel Xeon).", "HSE06 levels in VASP, 4 runs (98 to 101 atoms): 171 to 245 s each on 16 vCPUs (AMD EPYC, Intel Xeon).", "r²SCAN optical spectrum in VASP, 4 runs (98 to 101 atoms): 456 to 879 s each on 16 vCPUs (AMD EPYC, Intel Xeon)."]}